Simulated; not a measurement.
{"formula": "C2H4N8O6", "space_group": "P-1", "property": "spin–orbit splittings at the band edges", "method": {"name": "r²SCAN with spin–orbit coupling", "program": "dft", "known_error": "In our tests on 11 semiconductors with no atom heavier than tellurium, r²SCAN's split-off energies were typically 5% under the measured ones (in Carrier and Wei, arXiv:cond-mat/0403409), while its gaps are usually too narrow, and its spin splittings have had only one test against measurement (Sakano et al., arXiv:1205.3005)."}, "notes": ["The bands, and so the gap, were made self-consistent with spin–orbit coupling, with no atom moved.", "The crystal has an inversion, which with time reversal keeps every level twofold, so no band's spins are split.", "Coordinates of k are in the reciprocal axes of the conventional cell.", "The remaining notes are on the crystal's structure and ground state.", "In a crystal of molecules, the gap in r²SCAN+rVV10 was typically 35 to 45% narrower than by G₀W₀ in our tests."], "values": {"r²SCAN_gap_without_the_coupling_eV": 3.2, "r²SCAN_gap_with_the_coupling_eV": 3.2, "valence_top_at": "near k = (−0.42, 0.44, 0.13)", "conduction_bottom_at": "zone-boundary point k = (0.5, 0, 0)", "valence_spin_splitting_meV": 0, "valence_spin_splitting_coefficient_α_eV_Å": 0, "conduction_spin_splitting_meV": 0, "conduction_spin_splitting_coefficient_α_eV_Å": 0}, "structure": {"cell": {"a": 6.906, "b": 7.288, "c": 8.984, "alpha": 103.6, "beta": 92.27, "gamma": 109.36}, "sites": [["C", "2i", 0.0272, 0.0447, 0.2178], ["C", "2i", 0.1861, 0.2223, 0.3211], ["H", "2i", 0.2363, 0.7371, 0.0878], ["H", "2i", 0.2479, 0.544, 0.9475], ["H", "2i", 0.2558, 0.7655, 0.9109], ["H", "2i", 0.4612, 0.7545, 0.0153], ["O", "2i", 0.0551, 0.8025, 0.4992], ["O", "2i", 0.122, 0.4658, 0.2233], ["O", "2i", 0.208, 0.4779, 0.5442], ["O", "2i", 0.4078, 0.1857, 0.5077], ["O", "2i", 0.4358, 0.4642, 0.2239], ["O", "2i", 0.461, 0.1113, 0.2675], ["N", "2i", 0.032, 0.8581, 0.1917], ["N", "2i", 0.103, 0.3079, 0.4716], ["N", "2i", 0.1487, 0.9524, 0.8467], ["N", "2i", 0.1479, 0.2571, 0.8919], ["N", "2i", 0.2585, 0.4031, 0.2491], ["N", "2i", 0.2553, 0.1442, 0.9152], ["N", "2i", 0.3012, 0.6996, 0.9895], ["N", "2i", 0.3713, 0.1687, 0.3715]], "relaxed_in": "r²SCAN+rVV10", "starting_structure": "a measured one from the Crystallography Open Database"}, "ground_state": {"method": "r²SCAN+rVV10", "program": "dft", "energy_above_hull_meV_per_atom": 665, "magnetic_order": "none"}, "notes_on_the_results": {"notes": ["Without the coupling, neither edge is a threefold level that lies clear of the other bands, so no split-off energy is given."]}, "run_times": {"this_property": ["r²SCAN single point, 2 runs (40 atoms): 8 s (24 k-points) and 29 s (112 k-points) on 16 vCPUs (Intel Xeon).", "r²SCAN single point with band energies, 2 runs (40 atoms, 24 k-points): 19 s (bands at 59 k-points) and 23 s (bands at 115 k-points) on 16 vCPUs.", "r²SCAN+SOC single point with band energies (40 atoms, 24 k-points, with a search for the band edges over many further k-points): 17 s on 16 vCPUs (AMD EPYC).", "Together these used 26 vCPU-minutes."]}}